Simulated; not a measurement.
{"material": "amorphous SiO₂/largely crystalline HfO₂ with an oxide layer of 75% Be and 25% Ga", "family": "dipole layers between amorphous silica and largely crystalline hafnia", "design": {"dopant": "Ga", "codopant": "Be", "share": 75}, "added_cations_1e14_per_cm2": {"Be": 5.44, "Ga": 1.81}, "method": "Learned potentials made this structure. NEP89 quenched the two films, and PET-MAD relaxed them, and then, with every mass set to 25 u, melted the middle of the stack at 5000 K, held it at 3200 K for 4.5 ps, cooled it to 1400 K in 9 ps and then to 100 K, and relaxed it. r²SCAN at 500 eV (PAW, Γ point, dipole correction) then relaxed it for up to 12 steps, towards 0.12 eV/Å. Atoms tagged 0 stayed where the potentials put them, and those tagged 2 moved as one body. The undoped stacks' and crystalline oxides' values were calculated beforehand in the DFT code, with the same PAW files. A threshold shift is the vacuum step of a blank, which is the same stack with a layer of HfO₂, less this stack's.", "check_against_measurements": "This method missed its check: for six elements, differences between mean shifts were 0.32 V off, where 0.25 was allowed and predicting no change gives 0.44. That supports a large change's direction, and not its size. The other quantities are unchecked. No measured shift was compared for Be. No measured shift was compared for Ga.", "limits": "There is no silicon channel, gate metal or fixed charge, and the layer was put at the interface by hand. The potentials have no explicit long-range electrostatics. PET-MAD's energies favour large dipoles more than r²SCAN's do, so it probably exaggerates differences between layers. The slab's free faces can set its gap. The melt's height is fixed by an assumed volume for each oxide, which the added thickness mostly repeats.", "note": "This is one small glass. Its step scatters from glass to glass by 0.6 to 1.2 V, depending on the layer, so only the mean of many is a prediction. A state's shares are as the DFT code divides it among the atoms, and another division would give other shares.", "zero_of_the_shifts": "The blank only adds HfO₂ to HfO₂, which should shift nothing, yet its vacuum step lies 0.26 ± 0.05 V from that of the stack with no layer, for an unknown cause. So the zero of these shifts is unsure by about that much, and those from the blank were mostly more negative than the measured ones.", "threshold_shift_of_all_cells_V": {"mean": 0.144, "standard_error": 0.078, "cells": 127, "mean_from_the_stack_with_no_layer": 0.412}, "r2SCAN": {"vacuum_step_hafnia_less_silica_eV": -1.302, "slab_gap_eV": 4.169, "highest_filled_state_shares": {"O": 0.95, "Si": 0.0, "Hf": 0.05, "Be": 0.0, "Ga": 0.0}, "lowest_empty_state_shares": {"O": 0.46, "Si": 0.01, "Hf": 0.42, "Be": 0.01, "Ga": 0.1}, "threshold_shift_V": 0.326, "largest_force_left_eV_per_angstrom": 0.095, "dopants": {"Be": {"effective_coordination_number": 3.16, "oxygen_bond_angstrom": 1.562, "share_of_its_oxygens_on_Si": 0.5, "share_of_its_oxygens_on_Hf": 0.5}, "Ga": {"effective_coordination_number": 3.76, "oxygen_bond_angstrom": 1.857, "share_of_its_oxygens_on_Si": 0.25, "share_of_its_oxygens_on_Hf": 0.75}}, "Si_O_Si_bridges": 43, "oxygens_on_one_Si": 10, "O_O_bonds": 0}, "structure_from_the_learned_potentials": {"cell_angstrom": [10.5, 10.5, 28.0], "elements": "O O O O O O Si O Si Si Si O O O O O Si Si Si O O O O O O Si Si Si O O O Si O O O O Si O O O O Si O O O O Si Si O O Si Si O O Si O O O O O Si Si Si Si O O O Si O O O Si O O Hf O O Hf O Hf O O O Hf O Hf O O O O Hf O Hf Hf Hf Hf O O O O O O Hf O O O Hf O Hf O O O O Hf O O Hf Hf O O O Hf O O Hf O Hf O O O Hf Hf O O O Hf Hf O O O O Hf O O Be Be O Be Be O Ga O O O Ga O Be Be O O O", "tags": "10111001101101000101001001100010000101111001000010001111001111100101010121112212222122111221211121121122211112112222121221122112211122122111222111111111111111111", "positions_angstrom": [[7.789, 2.609, 9.983], [5.072, 6.774, 6.585], [5.794, 5.55, 9.752], [8.476, 4.19, 11.982], [2.902, 8.21, 11.117], [7.881, 7.636, 6.248], [1.552, 8.604, 6.59], [5.544, 7.886, 10.87], [4.275, 5.03, 9.804], [4.148, 9.952, 6.423], [8.135, 0.074, 11.692], [1.138, 6.68, 9.908], [2.979, 3.093, 6.492], [4.146, 1.732, 12.512], [3.766, 5.393, 8.315], [9.77, 1.144, 8.68], [4.413, 2.364, 6.724], [2.505, 0.3, 15.547], [8.202, 1.289, 9.084], [4.198, 3.545, 10.532], [1.189, 4.68, 8.074], [5.832, 3.13, 6.416], [1.919, 0.436, 12.06], [2.469, 7.542, 7.455], [9.342, 5.638, 5.527], [2.155, 6.766, 11.145], [3.532, 0.4, 11.888], [9.357, 4.074, 5.974], [6.7, 7.83, 8.44], [0.802, 9.751, 7.454], [0.566, 8.797, 12.565], [0.252, 5.694, 8.935], [4.373, 0.968, 5.876], [9.897, 6.681, 7.935], [2.63, 5.498, 5.992], [7.894, 6.62, 10.537], [3.447, 0.871, 8.877], [7.647, 1.508, 12.346], [0.697, 9.8, 10.002], [6.153, 3.484, 12.179], [9.489, 6.479, 12.485], [7.42, 2.819, 6.696], [1.883, 1.278, 8.694], [4.154, 7.198, 13.153], [0.444, 3.66, 5.886], [4.423, 2.023, 8.312], [1.805, 4.212, 6.617], [0.62, 0.262, 8.693], [7.502, 9.331, 12.416], [3.784, 10.035, 8.015], [9.432, 7.019, 6.394], [6.34, 7.835, 6.862], [1.318, 1.327, 18.953], [9.832, 4.985, 10.045], [6.496, 7.026, 9.874], [1.568, 6.446, 12.647], [8.34, 2.939, 5.288], [7.462, 1.465, 7.629], [4.425, 9.71, 12.495], [3.879, 0.484, 10.338], [4.565, 3.21, 12.084], [8.935, 5.605, 11.28], [4.345, 8.203, 11.907], [3.541, 6.37, 7.04], [8.438, 3.956, 7.372], [7.799, 0.057, 10.067], [2.795, 9.296, 5.718], [7.572, 2.931, 11.565], [5.598, 9.187, 6.298], [9.741, 0.345, 11.837], [0.24, 7.899, 5.851], [0.625, 10.086, 11.584], [7.834, 3.231, 20.694], [6.528, 0.034, 16.934], [6.439, 9.91, 18.894], [10.013, 7.296, 17.947], [7.833, 10.232, 20.695], [3.995, 1.477, 21.192], [4.158, 3.914, 13.53], [1.33, 6.726, 22.287], [7.877, 1.479, 22.652], [10.362, 6.728, 20.893], [10.361, 3.228, 20.895], [2.106, 3.288, 18.67], [2.624, 4.977, 22.663], [1.33, 3.226, 22.287], [6.058, 6.407, 17.944], [0.963, 4.793, 19.145], [9.17, 1.571, 19.166], [7.877, 4.978, 22.65], [6.584, 3.225, 22.281], [6.351, 1.901, 15.172], [9.247, 4.977, 21.179], [5.239, 1.712, 17.186], [4.872, 5.136, 17.104], [7.954, 6.639, 18.365], [0.184, 1.476, 22.707], [2.397, 9.595, 14.513], [6.401, 1.439, 18.96], [5.437, 1.476, 22.713], [1.786, 4.203, 14.621], [8.372, 9.27, 14.818], [1.33, 10.225, 22.287], [0.183, 4.978, 22.709], [2.583, 6.73, 20.706], [3.618, 4.758, 18.642], [2.246, 6.155, 14.765], [8.627, 4.847, 18.981], [7.766, 2.998, 18.626], [10.36, 10.226, 20.896], [1.858, 8.547, 18.713], [3.818, 1.693, 18.79], [5.108, 10.226, 20.9], [6.584, 6.725, 22.28], [2.624, 1.48, 22.664], [5.437, 8.475, 22.712], [8.039, 0.721, 15.592], [9.247, 1.477, 21.18], [8.229, 6.836, 16.255], [2.582, 3.231, 20.704], [7.834, 6.73, 20.694], [1.317, 6.651, 18.529], [3.807, 0.323, 16.521], [2.625, 8.479, 22.661], [3.996, 8.476, 21.19], [2.354, 1.765, 14.799], [9.611, 8.278, 16.147], [5.437, 4.976, 22.712], [7.876, 8.478, 22.649], [0.902, 2.934, 16.982], [2.721, 10.277, 18.481], [10.331, 1.242, 17.563], [0.183, 8.475, 22.709], [5.108, 3.226, 20.9], [6.074, 3.573, 17.651], [6.584, 10.225, 22.282], [9.248, 8.476, 21.179], [4.529, 9.211, 18.85], [8.504, 2.225, 16.922], [7.86, 8.541, 18.885], [5.108, 6.725, 20.898], [3.995, 4.976, 21.191], [2.582, 10.232, 20.705], [9.294, 10.09, 16.963], [7.425, 8.604, 13.747], [0.183, 7.233, 12.925], [1.804, 6.246, 16.664], [1.232, 8.886, 13.956], [5.069, 6.952, 14.32], [9.915, 1.511, 14.993], [5.733, 3.532, 14.657], [4.14, 6.277, 15.45], [6.541, 7.413, 14.281], [6.432, 5.018, 15.366], [0.726, 2.738, 15.144], [1.39, 0.02, 16.724], [7.158, 6.371, 15.233], [3.147, 3.226, 14.718], [0.542, 7.652, 14.696], [3.36, 5.741, 10.907], [4.182, 3.318, 15.975]]}, "structure_after_r2SCAN": {"cell_angstrom": [10.5, 10.5, 28.0], "elements": "O O O O O O Si O Si Si Si O O O O O Si Si Si O O O O O O Si Si Si O O O Si O O O O Si O O O O Si O O O O Si Si O O Si Si O O Si O O O O O Si Si Si Si O O O Si O O O Si O O Hf O O Hf O Hf O O O Hf O Hf O O O O Hf O Hf Hf Hf Hf O O O O O O Hf O O O Hf O Hf O O O O Hf O O Hf Hf O O O Hf O O Hf O Hf O O O Hf Hf O O O Hf Hf O O O O Hf O O Be Be O Be Be O Ga O O O Ga O Be Be O O O", "tags": "10111001101101000101001001100010000101111001000010001111001111100101010121112212222122111221211121121122211112112222121221122112211122122111222111111111111111111", "positions_angstrom": [[7.889, 2.646, 9.962], [5.072, 6.774, 6.585], [5.825, 5.591, 9.736], [8.535, 4.263, 12.012], [2.939, 8.32, 11.062], [7.881, 7.636, 6.248], [1.552, 8.604, 6.59], [5.574, 7.94, 10.87], [4.3, 5.094, 9.803], [4.148, 9.952, 6.423], [8.175, 0.165, 11.671], [1.181, 6.69, 9.87], [2.979, 3.093, 6.492], [4.174, 1.847, 12.5], [3.766, 5.393, 8.315], [9.77, 1.144, 8.68], [4.413, 2.364, 6.724], [2.698, 0.575, 15.458], [8.202, 1.289, 9.084], [4.146, 3.624, 10.523], [1.189, 4.68, 8.074], [5.832, 3.13, 6.416], [1.946, 0.578, 11.981], [2.469, 7.542, 7.455], [9.342, 5.638, 5.527], [2.202, 6.866, 11.094], [3.565, 0.514, 11.875], [9.357, 4.074, 5.974], [6.7, 7.83, 8.44], [0.802, 9.751, 7.454], [0.627, 8.941, 12.564], [0.252, 5.694, 8.935], [4.373, 0.968, 5.876], [9.897, 6.681, 7.935], [2.63, 5.498, 5.992], [7.916, 6.675, 10.577], [3.447, 0.871, 8.877], [7.711, 1.598, 12.35], [0.713, 9.802, 9.993], [6.212, 3.558, 11.995], [9.583, 6.575, 12.487], [7.42, 2.819, 6.696], [1.883, 1.278, 8.694], [4.176, 7.372, 13.18], [0.444, 3.66, 5.886], [4.423, 2.023, 8.312], [1.805, 4.212, 6.617], [0.62, 0.262, 8.693], [7.556, 9.418, 12.381], [3.784, 10.035, 8.015], [9.432, 7.019, 6.394], [6.34, 7.835, 6.862], [1.564, 1.638, 18.849], [9.842, 5.03, 10.07], [6.523, 7.06, 9.89], [1.64, 6.6, 12.607], [8.34, 2.939, 5.288], [7.462, 1.465, 7.629], [4.472, 9.824, 12.462], [3.932, 0.54, 10.329], [4.632, 3.302, 12.045], [8.983, 5.684, 11.316], [4.369, 8.321, 11.874], [3.541, 6.37, 7.04], [8.438, 3.956, 7.372], [7.768, 0.089, 10.068], [2.795, 9.296, 5.718], [7.658, 3.004, 11.53], [5.598, 9.187, 6.298], [9.777, 0.464, 11.76], [0.24, 7.899, 5.851], [0.66, 10.194, 11.55], [8.103, 3.543, 20.582], [6.764, 0.335, 16.842], [6.702, 10.218, 18.795], [10.259, 7.599, 17.838], [8.103, 10.544, 20.582], [4.265, 1.789, 21.079], [4.339, 4.079, 13.476], [1.599, 7.038, 22.174], [8.147, 1.791, 22.539], [10.631, 7.04, 20.78], [10.63, 3.54, 20.782], [2.353, 3.594, 18.57], [2.894, 5.289, 22.55], [1.6, 3.538, 22.174], [6.318, 6.687, 17.867], [1.23, 5.094, 19.069], [9.418, 1.895, 19.059], [8.146, 5.29, 22.537], [6.854, 3.538, 22.168], [6.556, 2.187, 15.083], [9.517, 5.289, 21.066], [5.462, 1.988, 17.109], [5.113, 5.422, 17.068], [8.212, 6.935, 18.28], [0.453, 1.789, 22.595], [2.519, 9.882, 14.413], [6.661, 1.737, 18.868], [5.707, 1.788, 22.6], [2.006, 4.486, 14.566], [8.539, 9.549, 14.736], [1.6, 10.538, 22.175], [0.453, 5.29, 22.596], [2.853, 7.042, 20.593], [3.892, 5.053, 18.616], [2.47, 6.425, 14.709], [8.892, 5.149, 18.867], [8.009, 3.31, 18.514], [10.629, 10.538, 20.783], [2.109, 8.851, 18.652], [4.068, 1.979, 18.71], [5.378, 10.538, 20.787], [6.854, 7.037, 22.168], [2.894, 1.792, 22.551], [5.706, 8.787, 22.6], [8.256, 1.038, 15.476], [9.517, 1.789, 21.067], [8.432, 7.131, 16.165], [2.852, 3.543, 20.591], [8.104, 7.042, 20.581], [1.554, 6.958, 18.463], [4.022, 0.604, 16.406], [2.894, 8.791, 22.548], [4.266, 8.788, 21.077], [2.544, 2.048, 14.743], [9.798, 8.584, 16.075], [5.707, 5.288, 22.599], [8.146, 8.79, 22.536], [1.098, 3.247, 16.894], [2.961, 10.573, 18.379], [10.561, 1.542, 17.468], [0.452, 8.787, 22.596], [5.378, 3.538, 20.787], [6.303, 3.845, 17.564], [6.854, 10.537, 22.169], [9.517, 8.788, 21.066], [4.788, 9.532, 18.733], [8.736, 2.531, 16.808], [8.121, 8.847, 18.77], [5.378, 7.038, 20.785], [4.265, 5.288, 21.078], [2.852, 10.545, 20.592], [9.51, 10.413, 16.852], [7.536, 8.836, 13.762], [0.275, 7.373, 12.906], [2.08, 6.514, 16.623], [1.372, 9.09, 13.914], [5.198, 7.209, 14.303], [10.125, 1.807, 14.862], [5.897, 3.808, 14.619], [4.36, 6.51, 15.429], [6.648, 7.675, 14.278], [6.667, 5.264, 15.295], [0.922, 3.038, 15.06], [1.605, 0.294, 16.645], [7.33, 6.64, 15.194], [3.335, 3.489, 14.7], [0.733, 7.872, 14.693], [3.452, 5.885, 10.9], [4.37, 3.595, 15.943]]}, "run_times": ["melt and quench of 2 cells with the learned potential PET-MAD, 64 runs (161 atoms): 1,880 to 5,848 s each on 4 vCPUs (AMD EPYC, Intel Xeon).", "r²SCAN relaxation, 127 runs (161 atoms): 128 to 845 s each on 16 vCPUs (AMD EPYC, Intel Xeon).", "HSE06 single point, 4 runs (161 atoms): 317 to 617 s each on 16 vCPUs (AMD EPYC)."]}